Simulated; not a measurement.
{"formula": "TaAs2", "space_group": "C2/m", "property": "Seebeck coefficient against doping and temperature", "of": {"carriers": "holes"}, "method": {"name": "Boltzmann equation at a constant relaxation time, on HSE06's bands with spin–orbit coupling, as our own script fitted them to its levels and r²SCAN's", "program": "The DFT code and BoltzTraP2 26.3.1", "known_error": "In our tests on five undoped semimetals at 300 K, it had the wrong sign in two, and missed the measured coefficients by 8 to 79 μV/K, while it gave another, Fe₂VAl, a false gap of about 1 eV. In later tests with the DFT code on ScAs and WSi₂, whose bands overlap by over 1 eV, it had the right signs, and missed their small coefficients by up to 7 μV/K. Our only test on a doped crystal whose bands overlap by over 0.1 eV in r²SCAN was Cu₃SbSe₄, which is really a semiconductor, and there it missed measured coefficients by up to 370 μV/K."}, "notes": ["BoltzTraP2 interpolated the bands from 534 k-points that symmetry leaves distinct, and misses further points near the edges by about 2 meV.", "Each mass is that of one parabolic band with as many holes and the same conductivity or Seebeck coefficient. Those are of the holes alone, and count the undoped crystal's own among them.", "The values without an axis are for grains of all orientations side by side. In so low a symmetry the axes are the conductivity's principal ones, which are found anew at each doping and temperature.", "While one sign of carrier conducts, the coefficient depends on how the relaxation time changes with energy, and not on its length. The second set of values has scattering in proportion to the density of states, which in doped crystals missed measurements by more, nearly always falling short, and sometimes had the wrong sign. Among undoped semimetals it had the measured sign in CoSi, NbP, NbAs, TaAs and ScAs, but on r²SCAN's bands not in Fe₂VAl.", "Doping only moves the Fermi level in the static crystal's bands, which is crude at 10²¹ per cm³. Phonon drag and polarons are left out, and whether the crystal can be so doped or so heated isn't calculated."], "caution": "Some of these results are doubtful; see the notes after them.", "values": {"net_doping_per_cm3": [1e+18, 1e+19, 1e+20, 1e+21], "seebeck_coefficient_microvolt_per_K": {"300 K": [-12, 2, 83, 30], "600 K": [-26, -20, 46, 60], "900 K": [-34, -30, 12, 81]}, "seebeck_coefficient_with_scattering_by_density_of_states_microvolt_per_K": {"300 K": [-52, -52, -25, 23], "600 K": [-56, -55, -37, 38], "900 K": [-49, -48, -37, 40]}, "seebeck_coefficient_by_axis_microvolt_per_K": {"best conducting": {"300 K": [-56, -48, 78, 32], "600 K": [-74, -70, -4, 62], "900 K": [-81, -78, -41, 84]}, "second": {"300 K": [1, 16, 96, 25], "600 K": [-12, -4, 65, 53], "900 K": [-21, -17, 29, 76]}, "third": {"300 K": [87, 101, 76, 36], "600 K": [54, 62, 96, 66], "900 K": [37, 41, 72, 81]}}, "conductivity_over_relaxation_time_1e18_per_ohm_m_s": {"300 K": [7.6, 7.5, 10, 57], "600 K": [14, 14, 15, 55], "900 K": [22, 22, 22, 54]}, "conductivity_over_relaxation_time_by_axis_1e18_per_ohm_m_s": {"best conducting": {"300 K": [11, 11, 11, 67], "600 K": [20, 19, 17, 65], "900 K": [29, 29, 26, 63]}, "second": {"300 K": [7.1, 7.1, 10, 61], "600 K": [14, 14, 15, 59], "900 K": [23, 23, 23, 57]}, "third": {"300 K": [4.2, 4.5, 8.5, 43], "600 K": [9.1, 9.3, 12, 43], "900 K": [15, 15, 17, 43]}}, "undoped_seebeck_coefficient_microvolt_per_K": {"300 K": -14, "600 K": -27, "900 K": -34}, "undoped_seebeck_coefficient_with_scattering_by_density_of_states_microvolt_per_K": {"300 K": -52, "600 K": -56, "900 K": -49}, "undoped_seebeck_coefficient_by_axis_microvolt_per_K": {"best conducting": {"300 K": -57, "600 K": -74, "900 K": -81}, "second": {"300 K": -1, "600 K": -13, "900 K": -22}, "third": {"300 K": 85, "600 K": 53, "900 K": 37}}, "undoped_conductivity_over_relaxation_time_1e18_per_ohm_m_s": {"300 K": 7.6, "600 K": 14, "900 K": 22}, "undoped_conductivity_over_relaxation_time_by_axis_1e18_per_ohm_m_s": {"best conducting": {"300 K": 11, "600 K": 20, "900 K": 29}, "second": {"300 K": 7.1, "600 K": 14, "900 K": 23}, "third": {"300 K": 4.2, "600 K": 9.1, "900 K": 15}}, "undoped_carriers_of_each_sign_per_cm3": {"300 K": 2.8e+19, "600 K": 6.9e+19, "900 K": 1.2e+20}, "fermi_level_below_the_valence_band_top_eV": {"300 K": [0.03, 0.03, 0.08, 0.28], "600 K": [0.01, 0.01, 0.05, 0.28], "900 K": [0.0, 0.0, 0.04, 0.27]}, "conductivity_mass_in_electron_masses": {"300 K": [0.33, 0.34, 0.38, 0.5], "600 K": [0.41, 0.41, 0.43, 0.51], "900 K": [0.46, 0.46, 0.46, 0.53]}, "seebeck_mass_in_electron_masses": {"300 K": [1.1, 1.2, 1.3, 1.0], "600 K": [1.3, 1.3, 1.3, 1.0], "900 K": [1.2, 1.2, 1.2, 1.0]}, "highest_power_factor_over_relaxation_time_1e10_W_per_m_K2_s": {"300 K": 13, "600 K": 26, "900 K": 36}, "doping_at_that_power_factor_per_cm3": {"300 K": 3e+20, "600 K": 5e+20, "900 K": 9e+20}, "seebeck_coefficient_at_that_power_factor_microvolt_per_K": {"300 K": 82, "600 K": 89, "900 K": 86}, "overlap_of_these_bands_eV": 0.1}, "structure": {"cell": {"a": 9.365, "b": 3.417, "c": 7.799, "beta": 119.76}, "sites": [["Ta", "4i", 0.1574, 0, 0.1962], ["As", "4i", 0.1399, 0, 0.5279], ["As", "4i", 0.4055, 0, 0.1058]], "relaxed_in": "r²SCAN", "starting_structure": "a calculated one from the Materials Project"}, "ground_state": {"method": "r²SCAN", "program": "dft", "energy_above_hull_meV_per_atom": 0, "magnetic_order": "none"}, "notes_on_the_results": {"notes": ["The bands are r²SCAN's, corrected by a fit to HSE06's own levels at 60 k-points. Near the edges the fit misses a point that is left out of it by about 8 meV, on average.", "The bands have an overlap of 0.10 eV, against an overlap of 0.18 eV in r²SCAN with spin–orbit coupling. A narrow gap or an overlap can change much with the method, and these results with it. HSE06 was made self-consistent on a thin k-mesh, which can widen a narrow gap by about 0.05 eV.", "Within 0.3 eV of their top, the valence bands have maxima at the zone-boundary point k = (1, 0, −0.5) (one valley) and at a point near k = (0.68, 0.1, −0.77) (4 valleys, 0.03 eV lower). Here k is in the reciprocal axes of the conventional cell. Valleys with a barrier of under 15 meV between them count as one.", "If the real crystal has a gap, even HSE06 may leave it too narrow or closed, since the structure was relaxed without one, which can move the bonds that set it.", "The undoped crystal's own electrons and holes change the coefficient by 10 μV/K or more up to 10²⁰ per cm³ at 300 K, up to 10²⁰ at 600 K and up to 10²⁰ at 900 K, and the second set's often at heavier doping and lower temperature too. Those values, of which some even have their sign reversed, hang on the overlap, and on giving electrons and holes the same relaxation time.", "The undoped values hang on the overlap, and the coefficient above all on the assumption that electrons and holes have the same relaxation time.", "The highest power factor is sought among the dopings of 10¹⁷ to 10²¹ per cm³ that give the coefficient the carriers' own sign, and leave the Fermi level within 0.5 eV of the overlap. At 300, 600 and 900 K its coefficient is under 100 μV/K in size, so the carriers' own conduction of heat would leave a poor thermoelectric."]}, "run_times": {"this_property": ["r²SCAN+SOC single point with band energies, 8 runs (6 atoms, 480 k-points): from 14 s (bands at 4 k-points) to 32 s (bands at 124 k-points) on 16 vCPUs (AMD EPYC), summing to 3.0 min.", "Gaussian-process model of a hybrid's correction to the bands, 3 runs: 1 to 2 s each on 4 vCPUs (Intel Xeon), summing to 5 s.", "HSE06+SOC single point with band energies, 2 runs (6 atoms, 30 k-points, light settings): 55 s (bands at 20 k-points) and 86 s (bands at 28 k-points) on 16 vCPUs (AMD EPYC).", "BoltzTraP2, band interpolation and Boltzmann transport (6 atoms, 5 bands, 534 irreducible k-points): 7 s on 4 vCPUs (AMD EPYC).", "BoltzTraP2, band interpolation and search for valleys (6 atoms, 5 bands, 534 irreducible k-points): 6 s on 4 vCPUs (Intel Xeon).", "Together these used 86 vCPU-minutes."]}}